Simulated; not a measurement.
{"series": "Wet etching of Si(SiH₃)₃–H, with no further water molecules", "what_changes": "the etchant", "about": "These values are gathered from the members' own records, and the series may have further members that aren't given here. A pair of members is compared in the methods that have both. The methods disagree on it if two put it in opposite orders, each by more than any stated margin, and it's otherwise too close to tell if one is within that margin. Signs are counted likewise. A percentage is null where the mean size is within the margin. Agreement between methods doesn't show that they're right.", "quantities": [{"quantity": "the free-energy barrier at 25 °C, in kJ/mol, as the largest rise from the separate reactants, their complex or an intermediate", "methods_and_checks": ["Each cluster is a free molecule, whose name gives the bond that breaks after a dash, or as atoms 1 and 2 of its SMILES, and one step's rate isn't a film's etch rate. The functionals' values are def2-TZVPD single points by PySCF 2.15.1, in SMD water unless another continuum is named, on B3LYP-D4's structures, which a learned potential proposed, and with B3LYP-D4's vibrations. Any CCSD(T) is Psi4 1.11's DLPNO, with MP2's correction to the basis limit and ωB97M-V's solvation. The separate reactants are the cluster alone, and the etchant with its waters, each at 1 mol/L but for water, which is pure. Every method's barrier is along the path whose top is the lowest found by ωB97M-V, though it may start from a minimum beside that path, and every method's highest free energy is on that same path, which needn't be the lowest by the other methods. These calculations missed their check against measurements. ωB97M-V's barriers are 13 kJ/mol (17%) off on average for molecules in water, and order 49 of 53 clearly different pairs rightly, but its differences are about as far off as the measured ones are large. Against films' etch rates it's 27 kJ/mol (30%) off for Si, Ge and their compounds, and 44 (54%) too low for metals' oxides. It orders only 24 of 35 clear pairs of films rightly, and wrongly makes nitride faster than silica in dilute HF, and Ge slower than Si in H₂O₂.", {"for": ["OH⁻", "F⁻", "HF₂⁻", "HO₂⁻, as an oxidant"], "about": "The continuum alone hydrates a small ion too weakly, so with few waters the separate reactants lie too high, by tens of kJ/mol where there are none, and the levels above them are too low. The barrier can still be much higher, with so little water to carry a proton or hydrate the group that leaves."}, {"for": ["OH⁻"], "about": "Water's own path also runs in such a bath, so a barrier above water's doesn't mean that this etchant slows the step."}, {"for": ["H₂O₂, as an oxidant", "HO₂⁻, as an oxidant"], "about": "In our oxidations by peroxides, ωB97M-V is on average 14 kJ/mol (about 12% of the barrier) above CCSD(T) at 100 highest saddles whose O–O is over 1.7 Å, by up to 49, but on average level with it at 292 shorter ones. So a barrier with a long O–O is probably too high, and its choice between two mechanisms with unlike O–O lengths is unreliable."}, {"for": ["H₂O₂, as an oxidant", "HO₂⁻, as an oxidant"], "about": "The products' complex is the lowest oxidised form that was found, which may lie further steps beyond the last saddle."}], "members": [{"member": "water", "note": "Direct.", "ωB97M-V": 189.6, "PBE0-D3(BJ)": 182.5, "r²SCAN-D4": 177.0, "LC-ωPBE-D3(BJ)": 195.0, "CCSD(T)": 203.4, "ωB97M-V in C-PCM": 188.3}, {"member": "OH⁻", "note": "Associative.", "ωB97M-V": 46.0, "PBE0-D3(BJ)": 45.0, "r²SCAN-D4": 42.1, "LC-ωPBE-D3(BJ)": 38.4, "CCSD(T)": 44.5, "ωB97M-V in C-PCM": 44.4}, {"member": "HF", "note": "Direct.", "ωB97M-V": 175.8, "PBE0-D3(BJ)": 174.8, "r²SCAN-D4": 162.8, "LC-ωPBE-D3(BJ)": 179.1, "CCSD(T)": 190.5, "ωB97M-V in C-PCM": 179.3}, {"member": "F⁻", "note": "Associative. Its record lists a doubt.", "ωB97M-V": 96.6, "PBE0-D3(BJ)": 102.9, "r²SCAN-D4": 99.0, "LC-ωPBE-D3(BJ)": 94.2, "CCSD(T)": 92.5, "ωB97M-V in C-PCM": 97.0}, {"member": "HF₂⁻", "note": "Associative.", "ωB97M-V": 74.6, "PBE0-D3(BJ)": 80.6, "r²SCAN-D4": 77.3, "LC-ωPBE-D3(BJ)": 90.9, "CCSD(T)": 87.7, "ωB97M-V in C-PCM": 76.4}, {"member": "H₂O₂, as an oxidant", "note": "Oxidation in one step. Its record lists a doubt.", "ωB97M-V": 185.0, "PBE0-D3(BJ)": 141.9, "r²SCAN-D4": 99.4, "LC-ωPBE-D3(BJ)": 210.6, "CCSD(T)": 136.0, "ωB97M-V in C-PCM": 189.7}, {"member": "HO₂⁻, as an oxidant", "note": "Oxidation in several steps. Its record lists a doubt.", "ωB97M-V": 75.5, "PBE0-D3(BJ)": 52.8, "r²SCAN-D4": 23.8, "LC-ωPBE-D3(BJ)": 94.0, "CCSD(T)": 49.6, "ωB97M-V in C-PCM": 80.1}], "agreement": {"margin": 4.0, "all methods": {"on_each_member's_sign": {"agree": 7, "disagree": 0}, "on_each_pair's_order": {"agree": 14, "disagree": 3, "too_close_to_tell": 4}}, "PBE0-D3(BJ) against ωB97M-V": {"on_each_member's_sign": {"agree": 7, "disagree": 0}, "on_each_pair's_order": {"agree": 19, "disagree": 1, "too_close_to_tell": 1}, "mean_difference": -8.94, "mean_absolute_difference_as_percent_of_the_mean_size": 10.3, "mean_absolute_difference_in_changes_between_members_as_percent_of_their_mean_size": 28.2}, "r²SCAN-D4 against ωB97M-V": {"on_each_member's_sign": {"agree": 7, "disagree": 0}, "on_each_pair's_order": {"agree": 17, "disagree": 2, "too_close_to_tell": 2}, "mean_difference": -23.1, "mean_absolute_difference_as_percent_of_the_mean_size": 20.4, "mean_absolute_difference_in_changes_between_members_as_percent_of_their_mean_size": 50.8}, "LC-ωPBE-D3(BJ) against ωB97M-V": {"on_each_member's_sign": {"agree": 7, "disagree": 0}, "on_each_pair's_order": {"agree": 17, "disagree": 1, "too_close_to_tell": 3}, "mean_difference": 8.44, "mean_absolute_difference_as_percent_of_the_mean_size": 9.4, "mean_absolute_difference_in_changes_between_members_as_percent_of_their_mean_size": 20.5}, "CCSD(T) against ωB97M-V": {"on_each_member's_sign": {"agree": 7, "disagree": 0}, "on_each_pair's_order": {"agree": 19, "disagree": 1, "too_close_to_tell": 1}, "mean_difference": -5.56, "mean_absolute_difference_as_percent_of_the_mean_size": 14.5, "mean_absolute_difference_in_changes_between_members_as_percent_of_their_mean_size": 38.3}, "ωB97M-V in C-PCM against ωB97M-V": {"on_each_member's_sign": {"agree": 7, "disagree": 0}, "on_each_pair's_order": {"agree": 19, "disagree": 0, "too_close_to_tell": 2}, "mean_difference": 1.73, "mean_absolute_difference_as_percent_of_the_mean_size": 2.1, "mean_absolute_difference_in_changes_between_members_as_percent_of_their_mean_size": 4.5}}}, {"quantity": "the path's highest free energy above the separate reactants at 25 °C, in kJ/mol", "methods_and_checks": ["Each cluster is a free molecule, whose name gives the bond that breaks after a dash, or as atoms 1 and 2 of its SMILES, and one step's rate isn't a film's etch rate. The functionals' values are def2-TZVPD single points by PySCF 2.15.1, in SMD water unless another continuum is named, on B3LYP-D4's structures, which a learned potential proposed, and with B3LYP-D4's vibrations. Any CCSD(T) is Psi4 1.11's DLPNO, with MP2's correction to the basis limit and ωB97M-V's solvation. The separate reactants are the cluster alone, and the etchant with its waters, each at 1 mol/L but for water, which is pure. Every method's barrier is along the path whose top is the lowest found by ωB97M-V, though it may start from a minimum beside that path, and every method's highest free energy is on that same path, which needn't be the lowest by the other methods. These calculations missed their check against measurements. ωB97M-V's barriers are 13 kJ/mol (17%) off on average for molecules in water, and order 49 of 53 clearly different pairs rightly, but its differences are about as far off as the measured ones are large. Against films' etch rates it's 27 kJ/mol (30%) off for Si, Ge and their compounds, and 44 (54%) too low for metals' oxides. It orders only 24 of 35 clear pairs of films rightly, and wrongly makes nitride faster than silica in dilute HF, and Ge slower than Si in H₂O₂.", {"for": ["OH⁻", "F⁻", "HF₂⁻", "HO₂⁻, as an oxidant"], "about": "The continuum alone hydrates a small ion too weakly, so with few waters the separate reactants lie too high, by tens of kJ/mol where there are none, and the levels above them are too low. The barrier can still be much higher, with so little water to carry a proton or hydrate the group that leaves."}, {"for": ["OH⁻"], "about": "Water's own path also runs in such a bath, so a barrier above water's doesn't mean that this etchant slows the step."}, {"for": ["H₂O₂, as an oxidant", "HO₂⁻, as an oxidant"], "about": "In our oxidations by peroxides, ωB97M-V is on average 14 kJ/mol (about 12% of the barrier) above CCSD(T) at 100 highest saddles whose O–O is over 1.7 Å, by up to 49, but on average level with it at 292 shorter ones. So a barrier with a long O–O is probably too high, and its choice between two mechanisms with unlike O–O lengths is unreliable."}, {"for": ["H₂O₂, as an oxidant", "HO₂⁻, as an oxidant"], "about": "The products' complex is the lowest oxidised form that was found, which may lie further steps beyond the last saddle."}], "members": [{"member": "water", "ωB97M-V": 189.6, "PBE0-D3(BJ)": 182.5, "r²SCAN-D4": 177.0, "LC-ωPBE-D3(BJ)": 195.0, "CCSD(T)": 203.4, "ωB97M-V in C-PCM": 188.3}, {"member": "OH⁻", "ωB97M-V": 28.3, "PBE0-D3(BJ)": 33.4, "r²SCAN-D4": 26.6, "LC-ωPBE-D3(BJ)": 36.4, "CCSD(T)": 37.0, "ωB97M-V in C-PCM": 25.2}, {"member": "HF", "ωB97M-V": 175.8, "PBE0-D3(BJ)": 174.8, "r²SCAN-D4": 162.8, "LC-ωPBE-D3(BJ)": 179.1, "CCSD(T)": 190.5, "ωB97M-V in C-PCM": 179.3}, {"member": "F⁻", "ωB97M-V": 71.1, "PBE0-D3(BJ)": 80.8, "r²SCAN-D4": 68.9, "LC-ωPBE-D3(BJ)": 85.1, "CCSD(T)": 73.5, "ωB97M-V in C-PCM": 69.2}, {"member": "HF₂⁻", "ωB97M-V": 74.6, "PBE0-D3(BJ)": 80.6, "r²SCAN-D4": 77.3, "LC-ωPBE-D3(BJ)": 90.9, "CCSD(T)": 87.7, "ωB97M-V in C-PCM": 76.4}, {"member": "H₂O₂, as an oxidant", "ωB97M-V": 185.0, "PBE0-D3(BJ)": 141.9, "r²SCAN-D4": 99.4, "LC-ωPBE-D3(BJ)": 210.6, "CCSD(T)": 136.0, "ωB97M-V in C-PCM": 189.7}, {"member": "HO₂⁻, as an oxidant", "ωB97M-V": 67.5, "PBE0-D3(BJ)": 45.3, "r²SCAN-D4": 23.3, "LC-ωPBE-D3(BJ)": 94.0, "CCSD(T)": 47.7, "ωB97M-V in C-PCM": 44.6}], "agreement": {"margin": 4.0, "all methods": {"on_each_member's_sign": {"agree": 7, "disagree": 0}, "on_each_pair's_order": {"agree": 15, "disagree": 3, "too_close_to_tell": 3}}, "PBE0-D3(BJ) against ωB97M-V": {"on_each_member's_sign": {"agree": 7, "disagree": 0}, "on_each_pair's_order": {"agree": 18, "disagree": 1, "too_close_to_tell": 2}, "mean_difference": -7.51, "mean_absolute_difference_as_percent_of_the_mean_size": 11.9, "mean_absolute_difference_in_changes_between_members_as_percent_of_their_mean_size": 27.6}, "r²SCAN-D4 against ωB97M-V": {"on_each_member's_sign": {"agree": 7, "disagree": 0}, "on_each_pair's_order": {"agree": 17, "disagree": 1, "too_close_to_tell": 3}, "mean_difference": -22.4, "mean_absolute_difference_as_percent_of_the_mean_size": 20.5, "mean_absolute_difference_in_changes_between_members_as_percent_of_their_mean_size": 43.8}, "LC-ωPBE-D3(BJ) against ωB97M-V": {"on_each_member's_sign": {"agree": 7, "disagree": 0}, "on_each_pair's_order": {"agree": 17, "disagree": 1, "too_close_to_tell": 3}, "mean_difference": 14.2, "mean_absolute_difference_as_percent_of_the_mean_size": 12.5, "mean_absolute_difference_in_changes_between_members_as_percent_of_their_mean_size": 14.4}, "CCSD(T) against ωB97M-V": {"on_each_member's_sign": {"agree": 7, "disagree": 0}, "on_each_pair's_order": {"agree": 18, "disagree": 1, "too_close_to_tell": 2}, "mean_difference": -2.3, "mean_absolute_difference_as_percent_of_the_mean_size": 15.3, "mean_absolute_difference_in_changes_between_members_as_percent_of_their_mean_size": 32.7}, "ωB97M-V in C-PCM against ωB97M-V": {"on_each_member's_sign": {"agree": 7, "disagree": 0}, "on_each_pair's_order": {"agree": 18, "disagree": 0, "too_close_to_tell": 3}, "mean_difference": -2.74, "mean_absolute_difference_as_percent_of_the_mean_size": 5.0, "mean_absolute_difference_in_changes_between_members_as_percent_of_their_mean_size": 12.1}}}, {"quantity": "the free energy of the whole reaction with the neutral reagent, between separate molecules with no explicit water at 25 °C, in kJ/mol", "methods_and_checks": ["Each cluster is a free molecule, whose name gives the bond that breaks after a dash, or as atoms 1 and 2 of its SMILES, and one step's rate isn't a film's etch rate. The functionals' values are def2-TZVPD single points by PySCF 2.15.1, in SMD water unless another continuum is named, on B3LYP-D4's structures, which a learned potential proposed, and with B3LYP-D4's vibrations. Any CCSD(T) is Psi4 1.11's DLPNO, with MP2's correction to the basis limit and ωB97M-V's solvation. The separate reactants are the cluster alone, and the etchant with its waters, each at 1 mol/L but for water, which is pure.", "Against eight measured equilibria, ωB97M-V's net reactions are 28 kJ/mol (109%) too favourable for the four in which HF replaces a borate's OH, and 6 (47%) off on average for the rest.", {"for": ["HF"], "about": "Against the NBS tables (Wagman et al., J. Phys. Chem. Ref. Data 11, Suppl. 2, 1982), ωB97M-V in SMD hydrates a lone HF 14 kJ/mol (43%) too weakly, and a water 4 kJ/mol (16%) too strongly, which by itself makes the side with HF too high."}], "members": [{"member": "water", "ωB97M-V": -34.3, "PBE0-D3(BJ)": -27.4, "r²SCAN-D4": -38.5, "LC-ωPBE-D3(BJ)": -30.3, "CCSD(T)": -31.4, "ωB97M-V in C-PCM": -41.6}, {"member": "HF", "ωB97M-V": -65.8, "PBE0-D3(BJ)": -56.1, "r²SCAN-D4": -70.6, "LC-ωPBE-D3(BJ)": -60.0, "CCSD(T)": -62.2, "ωB97M-V in C-PCM": -70.2}, {"member": "H₂O₂, as an oxidant", "ωB97M-V": -391.8, "PBE0-D3(BJ)": -385.7, "r²SCAN-D4": -387.7, "LC-ωPBE-D3(BJ)": -392.3, "CCSD(T)": -401.8, "ωB97M-V in C-PCM": -389.2}], "agreement": {"margin": 4.0, "all methods": {"on_each_member's_sign": {"agree": 3, "disagree": 0}, "on_each_pair's_order": {"agree": 3, "disagree": 0}}, "PBE0-D3(BJ) against ωB97M-V": {"on_each_member's_sign": {"agree": 3, "disagree": 0}, "on_each_pair's_order": {"agree": 3, "disagree": 0}, "mean_difference": 7.57, "mean_absolute_difference_as_percent_of_the_mean_size": 4.6, "mean_absolute_difference_in_changes_between_members_as_percent_of_their_mean_size": 1.0}, "r²SCAN-D4 against ωB97M-V": {"on_each_member's_sign": {"agree": 3, "disagree": 0}, "on_each_pair's_order": {"agree": 3, "disagree": 0}, "mean_difference": -1.63, "mean_absolute_difference_as_percent_of_the_mean_size": 2.7, "mean_absolute_difference_in_changes_between_members_as_percent_of_their_mean_size": 2.5}, "LC-ωPBE-D3(BJ) against ωB97M-V": {"on_each_member's_sign": {"agree": 3, "disagree": 0}, "on_each_pair's_order": {"agree": 3, "disagree": 0}, "mean_difference": 3.1, "mean_absolute_difference_as_percent_of_the_mean_size": 2.1, "mean_absolute_difference_in_changes_between_members_as_percent_of_their_mean_size": 1.8}, "CCSD(T) against ωB97M-V": {"on_each_member's_sign": {"agree": 3, "disagree": 0}, "on_each_pair's_order": {"agree": 3, "disagree": 0}, "mean_difference": -1.17, "mean_absolute_difference_as_percent_of_the_mean_size": 3.4, "mean_absolute_difference_in_changes_between_members_as_percent_of_their_mean_size": 3.8}, "ωB97M-V in C-PCM against ωB97M-V": {"on_each_member's_sign": {"agree": 3, "disagree": 0}, "on_each_pair's_order": {"agree": 3, "disagree": 0}, "mean_difference": -3.03, "mean_absolute_difference_as_percent_of_the_mean_size": 2.9, "mean_absolute_difference_in_changes_between_members_as_percent_of_their_mean_size": 2.8}}}]}